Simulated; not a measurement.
{"formula": "CaYRu2Si4", "space_group": "Pm", "property": "orbital make-up of the electronic states", "method": {"name": "r²SCAN, with Löwdin's projections of the states", "program": "our DFT code", "known_error": "In our tests on 61 crystals, our DFT code and VASP agreed within 0.05 eV on a centre and 1 point on a share nine times in ten, but another choice of orbitals often changes a share by 10 to 60% of itself, and typically moves a centre by 0.1 eV, or by 0.3 for an early metal's d and 0.7 for a metal's p."}, "notes": ["Our DFT code projects the states on free atoms' orbitals, made orthogonal by Löwdin's method, and our own script averages over energy, so counts and shares are approximate.", "A shell's centre is the mean energy of the middle 80% of its filled states, over all its element's atoms, and its marks are the means around their 10% and 90% points. Its count includes its share of the bonds, so a formally empty shell has one too.", "Energies are from the Fermi level, and states are counted down to −12 eV, or −17 for Y 4d and Si 3p. A shell may have gaps between its marks, so its centre is a mean and needn't be a level. Weight in a distant band can pull a mark far out, and the centre too.", "Densities of states are of both spins, and are converged to about 5%, except beside narrow peaks and in dips. Those at the Fermi level are averaged over about 0.1 eV, so beside a steep edge they take in its tail.", "The rest of the states lies in shells that aren't named, such as most elements' outer s, or in no orbital, as between the atoms. Most metals' empty p shells aren't projected on, so their neighbours' counts and shares take in part of that weight.", "The empty d shell of Ca is projected on for the shares, and not for the counts.", "The d shells of Ca and Y are wide enough to take in part of the neighbours' states, so their weight in the filled states and at the Fermi level can be too high."], "values": {"filled_shells": {"Y 4d": {"electrons_per_atom": 2.1, "centre_eV": -2.58, "lower_mark_eV": -7.8, "upper_mark_eV": -0.4}, "Ru 4d": {"electrons_per_atom": 7.6, "centre_eV": -2.78, "lower_mark_eV": -5.5, "upper_mark_eV": -0.8}, "Si 3p": {"electrons_per_atom": 2.9, "centre_eV": -3.61, "lower_mark_eV": -7.2, "upper_mark_eV": -1.1}}, "states_at_the_fermi_level_per_eV_per_atom": 0.33, "mean_states_per_eV_per_atom_in_ranges_from_the_fermi_level": {"−1.5 to 0 eV": 0.52, "−0.3 to 0 eV": 0.41, "0 to 0.3 eV": 0.27, "0 to 1.5 eV": 0.38}, "shares_at_the_fermi_level_percent": {"Ru 4d": 33, "Si 3p": 27, "Y 4d": 19, "Ca 3d": 9, "the rest": 12}, "states_at_the_fermi_level_per_eV_per_atom_of_its_element": {"Ca 3d": 0.24, "Y 4d": 0.49, "Ru 4d": 0.44, "Si 3p": 0.17}}, "structure": {"cell": {"a": 4.467, "b": 3.953, "c": 8.248, "beta": 101.59}, "sites": [["Ca", "1a", 0, 0, 0], ["Y", "1b", 0.1553, 0.5, 0.4006], ["Ru", "1a", 0.6959, 0, 0.5816], ["Ru", "1b", 0.4572, 0.5, 0.8122], ["Si", "1a", 0.2421, 0, 0.6877], ["Si", "1a", 0.6093, 0, 0.2903], ["Si", "1b", 0.5471, 0.5, 0.1094], ["Si", "1b", 0.9112, 0.5, 0.7094]], "relaxed_in": "r²SCAN", "starting_structure": "a calculated one from the Open Quantum Materials Database"}, "ground_state": {"method": "r²SCAN", "program": "our DFT code", "energy_above_hull_meV_per_atom": 16, "magnetic_order": "none"}, "notes_on_the_results": {"notes": ["Within 1.5 eV of the Fermi level the density of states, per eV and atom and averaged over about 0.1 eV, is highest (0.74) at +1.45 eV. Within 1.5 eV of the Fermi level it is lowest (0.25) at +0.10 eV."]}, "run_times": {"this_property": ["Our DFT code, r²SCAN single point with density of states, 2 runs (8 atoms, 360 k-points, 2,040-point k-mesh for the density of states): 36 to 37 s each on 16 vCPUs (AMD EPYC).", "Of these, the runs added for the analysis of the shells (methods run: r²SCAN) used 9.6 vCPU-minutes.", "Of these, the runs added for the analysis of the Fermi level (methods run: r²SCAN) used 9.9 vCPU-minutes.", "A calculation may also rest on runs that weren't added for it."]}}